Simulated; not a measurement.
{"formula": "SeS2", "space_group": "P1", "property": "band gap under pressure", "method": {"name": "r²SCAN+rVV10, from cells of slightly less and more volume with the shape and atoms relaxed, at 0 K", "program": "dft", "known_error": "In our tests of r²SCAN on nine mostly stiff crystals without moments, the gap's dE/d ln V was on average 1.0 eV from the measured one and its dE/dP 7 meV per GPa, though a soft crystal's error per GPa can be many times that."}, "notes": ["Its molecules, chains or layers are only weakly bound to one another, so the modulus, and any slope per GPa, is rough.", "The remaining notes are on the crystal's structure and ground state.", "The gap in r²SCAN+rVV10 is typically 20 to 30% too narrow, by our tests."], "caution": "Some of these results are doubtful; see the notes after them.", "structure": {"cell": {"a": 5.006, "b": 6.242, "c": 6.708, "alpha": 111.83, "beta": 101.57, "gamma": 110.14}, "sites": [["Se", "1a", 0, 0, 0], ["Se", "1a", 0.5018, 0.7573, 0.4695], ["S", "1a", 0.2231, 0.1607, 0.3757], ["S", "1a", 0.5373, 0.6671, 0.9364], ["S", "1a", 0.6181, 0.1232, 0.4623], ["S", "1a", 0.6185, 0.5357, 0.1529]], "relaxed_in": "r²SCAN+rVV10", "starting_structure": "a calculated one from the Alexandria database"}, "values": {"gap_slope_with_pressure_meV_per_GPa": -113, "gap_slope_with_log_volume_eV": 1.15, "least_direct_gap_slope_with_log_volume_eV": 0.41, "hydrostatic_bulk_modulus_GPa": 10.2}, "ground_state": {"method": "r²SCAN+rVV10", "program": "dft", "energy_above_hull_meV_per_atom": 107, "band_gap_eV": 1.44, "magnetic_order": "none"}, "notes_on_the_results": {"notes": ["With 2% less and more volume (steps of 0.02 in ln V), and the shape and atoms relaxed, the pressure changes by +0.22 and −0.19 GPa, which is a bulk modulus of 10.2 GPa. Each 1% of volume changes a by 0.33%, b by 0.40% and c by 0.17%, and the angles too.", "The r²SCAN+rVV10 gap changes by −22 meV when squeezed and by +24 meV when stretched, so dE/d ln V is 1.15 eV and dE/dP is −112.7 meV per GPa.", "The least direct gap changes by −8 meV when squeezed and by +8 meV when stretched, so its dE/d ln V is 0.41 eV and its dE/dP is −40.5 meV per GPa.", "A slope of under 1 eV in the volume is within the method's error, so even its sign is unsure.", "The remaining notes are on the crystal's structure and ground state.", "Another structure of this formula, one from Alexandria in space group P1 too but with its atoms arranged differently, lies 62 meV per atom below the crystal."]}, "run_times": {"this_property": ["r²SCAN+rVV10 relaxation in a fixed cell, 11 runs (6 atoms, 240 k-points): from 15 s (1 step) to 64 s (7 steps) on 16 vCPUs (Intel Xeon), summing to 6.7 min.", "r²SCAN+rVV10 single point with band energies, 3 runs (6 atoms, 60 k-points, bands at 96 k-points): 20 to 28 s each on 4 vCPUs (Intel Xeon), summing to 68 s.", "Together these used 1.9 vCPU-hours."]}}